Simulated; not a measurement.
{"formula": "TiGe2F8", "space_group": "C2/m", "property": "electronic permittivity and Born charges", "method": {"name": "HSE06 perturbation theory, with the ions held, on the structure from r²SCAN+U+rVV10 (U = 1.4 eV on Ti)", "program": "dft", "known_error": "In our tests of HSE06 on 19 crystals without moments, the electronic permittivity was typically 2% from the measured one, and at worst 35% too low."}, "notes": ["The indices and the reflectance, at normal incidence, hold well below the gap and above the vibrations, and the polarisability is by Clausius and Mossotti's relation. A single permittivity is a mean over directions, and the single index and the reflectance follow from the mean electronic permittivity. The principal indices are listed lowest first, and the birefringence is their spread.", "Tensors have x along a and y in the plane of a and b, and a Born tensor is that of the atom at its site's listed position, with a row for each direction of the field. An element's sites are numbered in the structure's order.", "The remaining notes are on the crystal's structure and ground state.", "In our tests on five chlorides and bromides, the gap in r²SCAN with a U was up to 1.5 eV too narrow. We have tested no fluoride, whose gap may be several eV too narrow."], "caution": "Some of these results are doubtful; see the notes after them.", "values": {"electronic_permittivity": 2.85, "refractive_index": 1.69, "principal_refractive_indices": [1.615, 1.711, 1.74], "birefringence": 0.124, "reflectance_below_the_gap": 0.066, "electronic_polarisability_Å3_per_formula_unit": 14.3, "electronic_permittivity_tensor": [[2.92, 0, 0.03], [0, 3.03, 0], [0.03, 0, 2.61]], "born_charges_e": [{"site": "Ti", "mean": 5.23, "tensor": [[5.46, 0, -0.5], [0, 5.79, 0], [0.23, 0, 4.43]]}, {"site": "Ge", "mean": 3.01, "tensor": [[3.08, 0, 0.47], [0, 3.32, 0], [0.14, 0, 2.63]]}, {"site": "F1", "mean": -1.48, "tensor": [[-2.96, 0, 1.02], [0, -0.5, 0], [0.7, 0, -0.97]]}, {"site": "F2", "mean": -1.19, "tensor": [[-1.21, 0, -0.48], [0, -0.48, 0], [-0.18, 0, -1.87]]}, {"site": "F3", "mean": -1.48, "tensor": [[-0.82, -0.51, -0.38], [-0.58, -2.62, -0.88], [-0.39, -0.59, -1.0]]}]}, "structure": {"cell": {"a": 9.153, "b": 7.035, "c": 5.028, "beta": 105.05}, "sites": [["Ti", "2a", 0, 0, 0], ["Ge", "4i", 0.3533, 0, 0.7223], ["F", "4i", 0.1253, 0, 0.755], ["F", "4i", 0.3906, 0, 0.1005], ["F", "8j", 0.1218, 0.188, 0.2123]], "relaxed_in": "r²SCAN+U+rVV10 (U = 1.4 eV on Ti)", "starting_structure": "a calculated one from the Alexandria database"}, "ground_state": {"method": "r²SCAN+U+rVV10", "program": "dft", "energy_above_hull_meV_per_atom": 31, "magnetic_order": "none"}, "notes_on_the_results": {"notes": ["Light that passes straight through the layers has indices of 1.710 and 1.740, which differ by 0.030.", "The structure's stability wasn't tested in HSE06. In r²SCAN+U+rVV10 a vibration at Γ is imaginary, at 66i cm⁻¹."]}, "run_times": {"this_property": ["HSE06 single point (11 atoms, 30 k-points): 10 s on 16 vCPUs (AMD EPYC).", "HSE06 DFPT permittivity and Born charges with their ground state (11 atoms, 30 k-points, further k-points of its own for the field's response): 49 s on 16 vCPUs (AMD EPYC).", "Together these used 16 vCPU-minutes."]}}